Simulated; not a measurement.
{"fragment": "Ru(CH3C(CH)C(CH2)CH3)(CO)3", "formula": "RuC9H9O3", "face": "RuAl(110)", "about": "Part of a network of reactions for the thermal atomic layer deposition of RuAl on itself. The slab was cut from the crystal at rev-vdW-DF2's lattice (a = 2.993 Å), and is 6.3 Å thick, with its lowest 50% of atoms held and Al and Ru outermost. In rev-vdW-DF2 its surface energy is 42% above that of the lowest face that was tried, (100), at chemical potentials midway between those of the film's equilibria with its two neighbouring solids. In rev-vdW-DF2's tests of this slab with Cl, CO and an adatom, a finer k-mesh than the energies' moved an energy of adsorption by up to 0.007 eV (0.4%), a wider cell (where the site was the same) by 0.01 eV (0.6%), and more held layers by 0.05 eV (2.7%), where the percentages are of those energies' mean size. The clean slab has no moment in rev-vdW-DF2, but r²SCAN+rVV10 has a magnetic state that is 1 meV an atom lower, which isn't used.", "method": "Plane-wave PAW DFT. rev-vdW-DF2 made the structures and vibrations, from starts that learned potentials proposed, and r²SCAN+rVV10, optB88-vdW and RPBE are single points on those structures. optB88-vdW is close kin to rev-vdW-DF2, so their agreement shows little, and RPBE has no dispersion, so it binds large fragments too weakly. A star marks what is adsorbed. Each fragment is alone in its cell on a clean face, where a film that grows is crowded and rough. Energies are electronic, with no zero-point energy unless they say so. The slab is Al56Ru56, with its lowest 56 atoms held, in a cell of 1.77 nm² by 25 Å, with a dipole correction. Its k-mesh is 2×2 shifted for structures and 3×3 shifted for energies, which are extrapolated from a Gaussian smearing of 0.2 eV. Each energy had a search for lower electronic states. rev-vdW-DF2's also tested for a magnet, and the other methods have spin only where it found one. Free molecules and solids were relaxed in rev-vdW-DF2 too, in cells and meshes of their own, and each method has one cutoff for them and the slab. Atoms count as bonded within 1.22 times the sum of their covalent radii plus 0.1 Å, and hollows of different stacking aren't told apart. Wavenumbers are with the slab held still, so by the reduced mass the stretch of a bond to one of its atoms is too low, by up to about half where that atom is much the lighter.", "search": "The learned potential PET-MAD relaxed 112 starts, which were made by docking it at random sites. It then tried 96 changes to the lowest. Another learned potential relaxed 144 more starts. DFT relaxed 4 of the proposed structures.", "known_errors": ["Against 9 binding energies of H, O and small molecules on Ru, Rh and Ir, derived from measurements, the mean absolute error was 0.33 eV (29% of the mean size) in rev-vdW-DF2, 0.49 (43%) in r²SCAN+rVV10, 0.33 (29%) in optB88-vdW and 0.29 (25%) in RPBE. In rev-vdW-DF2, all of them were too strong. RPBE's error is mostly that of NH₃ and two alkanes, which it binds too weakly or not at all. In rev-vdW-DF2, 7 differences between them of over 0.2 eV (0.61 on average) were 25% off, and 100% had the right sign. So rev-vdW-DF2 missed our pass mark (0.2 eV and 25%, with differences under 50% off and 85% right in sign). Trends between faces are barely tested. No measured case had a halogen, a precursor or a large ligand, or was on Mo or a compound.", "In all 26 whole reactions that were checked against tabulated enthalpies (of metal halides, carbonyls and RuO₄), all four methods put the way from the gaseous precursor to the film too far uphill, by a mean 1.6 to 1.9 eV a molecule (47% to 57% of the mean size). Their spread doesn't show this error, and how it's shared among the steps is unknown.", "A random 75 early fragments were searched again, about three times as hard and from another seed. In rev-vdW-DF2 that found a state over 0.1 eV lower (3% of a mean formation energy) in 6 of them, by at most 0.8 eV. The larger ones among them had had about 50 to 65 starts on PET-MAD, where later ones have 112."], "first_starts_that_became_something_else_on_PET-MAD": {"Ru(CH3C(CH)C(CH2)CH3)(CO)2* + CO*": 47, "Ru(CH3C(CH)C(CH2)CH3)(CO)* + 2 CO*": 7, "Ru(CH3C(CH)C(CH)CH3)(CO)3* + H*": 4, "Ru(CH3C(CH)C(CH)CH3)(CO)2* + CO* + H*": 3, "others": 10}, "formation_energy_eV": {"reaction": "Ru(solid) + 9 CH4(g) + 3 H2O(g) → Ru(CH3C(CH)C(CH2)CH3)(CO)3* + 16.5 H2(g)", "rev-vdW-DF2": 7.77, "r²SCAN+rVV10": 8.73, "optB88-vdW": 7.66, "RPBE": 11.29, "range": "3.63 eV, 41% of their mean size (1.07 eV without RPBE)", "signs": "agree"}, "in_rev-vdW-DF2": {"bonded": "Ru to 2 Al and 2 Ru; C to 1 Ru (×4); C to 1 Al and 2 Ru (×2); O to 1 Ru (×2)", "bonds_to_the_slab_Å": {"Ru1–Al(s)": [2.62, 2.63], "Ru1–Ru(s)": [2.73, 2.86], "C2–Ru(s)": [2.15], "C4–Ru(s)": [2.48], "C9–Ru(s)": [2.27], "C10–Ru(s)": [2.22], "C17–Ru(s)": [2.07, 2.21], "C17–Al(s)": [2.38], "O18–Ru(s)": [2.24], "C21–Ru(s)": [2.07, 2.21], "C21–Al(s)": [2.39], "O22–Ru(s)": [2.29]}, "own_bonds_Å": {"Ru1–C2": 2.06, "C2–C4": 1.42, "C4–C5": 1.52, "C4–C9": 1.5, "C9–C10": 1.43, "C9–C13": 1.52, "Ru1–C17": 2.04, "C17–O18": 1.25, "Ru1–C19": 1.91, "C19–O20": 1.15, "Ru1–C21": 2.07, "C21–O22": 1.24}, "bader_charge_e": -1.95, "bader_charges_e": {"Ru1": 0.24, "C2": -0.33, "C4": -0.1, "C5": 0.01, "C9": -0.1, "C10": -0.17, "C13": 0.02, "C17": 0.31, "O18": -1.06, "C19": 0.94, "O20": -1.1, "C21": 0.35, "O22": -1.06}, "work_function_eV": {"clean": 4.91, "with_it": 4.89}, "d_band_centre_of_the_bonded_atoms_when_clean_eV": -0.83, "largest_move_of_a_slab_atom_Å": 0.24, "wavenumbers_cm-1": "50 53 56 100 118 126 150 151 163 181 204 242 249 265 276 289 302 333 341 355 370 372 393 403 412 428 439 449 470 483 518 556 587 722 732 836 895 938 968 980 988 1000 1051 1155 1212 1305 1318 1346 1357 1407 1411 1427 1437 1442 1454 1499 1983 2870 2904 2949 2963 2977 2987 3006 3012 3064", "poses_and_their_eV_above_it_on_the_structures_mesh": [["Ru to 2 Al and 2 Ru; C to 1 Ru (×4); C to 1 Al and 2 Ru (×2); O to 1 Ru (×2)", 0.0], ["Ru to 1 Al and 2 Ru; C to 1 Al and 2 Ru (×2); H to 1 Ru; C to 1 Ru (×4)", 0.29], ["Ru to 1 Al and 2 Ru; C to 1 Al and 1 Ru; C to 1 Ru (×5)", 0.42]], "structure_Å": "Ru1 0.00 0.00 1.97; C2 1.19 -1.65 2.34; H3 2.12 -1.35 2.85; C4 0.98 -3.05 2.34; C5 2.12 -3.88 2.93; H6 2.28 -4.85 2.42; H7 1.90 -4.10 3.98; H8 3.06 -3.32 2.87; C9 -0.36 -3.74 2.29; C10 -1.59 -3.02 2.25; H11 -1.59 -1.94 2.45; H12 -2.46 -3.52 2.70; C13 -0.42 -5.10 2.97; H14 -1.42 -5.55 2.83; H15 -0.26 -4.98 4.06; H16 0.32 -5.83 2.61; C17 -1.96 0.36 1.56; O18 -3.00 0.16 2.22; C19 -0.24 0.28 3.85; O20 -0.39 0.43 4.98; C21 0.33 2.00 1.57; O22 0.82 2.90 2.27; Al(s) 1.45 0.71 -0.10; Al(s) -1.13 -1.10 -0.12; Ru(s) -1.18 1.69 0.18; Ru(s) 1.30 -1.83 0.20; Ru(s) -1.15 -3.64 0.17; Ru(s) -3.53 -0.07 0.06; Ru(s) 1.28 3.32 0.06"}, "run_times": ["a search for a fragment's poses with the learned potential PET-MAD (134 atoms): 2,250 s on 16 vCPUs (Intel Xeon).", "relaxations with a learned potential, and not DFT (134 atoms): 48 s on one shared H100.", "rev-vdW-DF2 relaxation of a slab, 5 runs (112 to 134 atoms): 59 to 1,139 s each on 16 vCPUs (AMD EPYC, Intel Xeon).", "rev-vdW-DF2 single point on a slab, with a search for lower electronic states, 3 runs (112 to 134 atoms): 43 to 1,091 s each on 16 vCPUs (AMD EPYC, Intel Xeon).", "r²SCAN+rVV10 single point on a slab, with a search for lower electronic states, 2 runs (112 to 134 atoms): 177 to 762 s each on 16 vCPUs (AMD EPYC, Intel Xeon).", "optB88-vdW single point on a slab, with a search for lower electronic states, 2 runs (112 to 134 atoms): 165 to 302 s each on 16 vCPUs (Intel Xeon).", "RPBE single point on a slab, with a search for lower electronic states, 2 runs (112 to 134 atoms): 69 to 98 s each on 16 vCPUs (AMD EPYC).", "rev-vdW-DF2 force constants of an adsorbate by finite differences in the DFT code, 4 runs (134 atoms): 1,150 to 4,266 s each on 16 vCPUs (Intel Xeon)."]}